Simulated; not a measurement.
{"formula": "Co2Ni2Cu", "space_group": "P-3m1", "property": "magnetic ground state among collinear orders", "method": {"name": "r²SCAN", "program": "dft", "known_error": "On metals of V to Ni other than oxides and halides in our tests, it told rightly whether a magnet has a net moment or is an antiferromagnet in 82 of 96, made strong magnets' net moments 14% too large on average, and gave moments to 13 of 22 that have no magnetic order. Its competing phases and elements may have used any of our builds. Put on one zero, their energies agreed within 0.13 meV per atom in nine of ten, but about one magnetic run in fifty ended in another state."}, "notes": ["The moments are spins alone, and a site's is that within a sphere whose radius is about 0.4 of its atom's shortest bond.", "r²SCAN puts the magnetic metals Cr, Fe and Co too low in energy beside many of their compounds, so one that has been made can seem unstable, most of all where that element is among its competing phases.", "Plain r²SCAN's moments in the antiferromagnetic metals that we tested were about right where the measured ones are large, but 1 to 2 μB too high where those are about 2 μB or less. Plain r²SCAN also gives moments, small or large, to many metals that have no magnetic order."], "caution": "Some of these results are doubtful; see the notes after them.", "structure": {"cell": {"a": 2.477, "c": 10.122}, "sites": [["Co", "2d", "1/3", "2/3", 0.4032], ["Ni", "2d", "1/3", "2/3", 0.7949], ["Cu", "1a", 0, 0, 0]], "relaxed_in": "r²SCAN", "starting_structure": "a calculated one from the Alexandria database"}, "values": {"magnetic_order": "antiferromagnetic", "kind_of_order_is_decided_in_this_method": false, "net_moment_μB_per_formula_unit": 0.0, "site_moments_μB": {"Co": [1.93, -1.93], "Ni": [0.74, -0.74]}, "list_of_orders": [{"order": "parallel spins", "energy_meV_per_magnetic_atom": 0}, {"order": "the ground state's order (spins opposed in none of the Co–Co pairs at 2.43 Å, none at 3.47 Å and all of the Ni–Ni pairs at 4.38 Å)", "energy_meV_per_magnetic_atom": 3.0}, {"order": "spins opposed in all of the Co–Co pairs at 2.43 Å, all at 3.47 Å and none of the Ni–Ni pairs at 4.38 Å", "energy_meV_per_magnetic_atom": 134}]}, "ground_state": {"method": "r²SCAN", "program": "dft", "energy_above_hull_meV_per_atom": 31}, "notes_on_the_results": {"notes": ["By their coarse meshes of k-points, the list's energies can be several meV off.", "The magnetic order is undecided, since the lowest states are too close to rank with confidence. One of them has a net moment of 4.9 μB per formula unit, and the values are for another. Spins are parallel out to 4.29 Å, and opposed in all of the Ni–Ni pairs at 4.39 Å and in none of the Co–Ni pairs at 4.68 Å.", "This is the lowest state found from 19 collinear starts. The list's distances and energies, per Co or Ni atom, are from rougher runs with fewer k-points, on the structure relaxed from parallel spins. With the two compared states relaxed and with the full k-points, this state lies 0.5 meV per Co or Ni atom below parallel spins. The list leaves out further states, from +136 up."]}}